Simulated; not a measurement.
{"formula": "Ba2GeAsP", "space_group": "P2_1/m", "property": "optical response and colour of a metal", "method": {"name": "r²SCAN+rVV10", "program": "dft", "known_error": "In our tests on 21 metals, its reflectance near 633 nm missed the measured one by 4 percentage points in the median, but by 19 to 28 in copper, TiN and AuAl₂, and in an earlier test by 38 in VN."}, "notes": ["The spectrum is that of independent particles, without local fields or spin–orbit coupling. The free electrons' damping isn't calculated, but taken as 0.1 eV. The transitions between bands are smeared by 0.1 eV, and their lifetimes, which would smooth peaks and dips, are left out.", "A reflectance is a flat surface's at normal incidence, and the colour is that of its mirror reflection in daylight. They and ε are means over polarisations. The film is free-standing and has that mean ε, and the sunlight is AM1.5G. The sphere is far smaller than the wavelength, and a value for a range is a mean over photon energy. The dip is the lowest clear local minimum from 390 to 750 nm, and its place is only rough.", "The lowest plasmon is taken as the first energy at which ε₁ rises through zero with an ε₂ under 2, or under 5 if that zero is sharp. The strongest peak of energy loss can lie far higher. Over 8 eV ε₁ often grazes zero, so the plasmon can be many eV wide, and another zero could have counted. Its energy hasn't been tested against measurement."], "structure": {"cell": {"a": 7.758, "b": 4.476, "c": 8.81, "beta": 90.69}, "sites": [["Ba", "2e", 0.2428, 0.25, 0.4891], ["Ba", "2e", 0.2419, 0.25, 0.0045], ["Ge", "2e", 0.5844, 0.25, 0.2678], ["As", "2e", 0.8949, 0.25, 0.2486], ["P", "2e", 0.5461, 0.25, 0.7624]], "relaxed_in": "r²SCAN+rVV10", "starting_structure": "a calculated one from the Alexandria database"}, "values": {"unscreened_plasma_energy_of_free_electrons_eV": 2.68, "least_unscreened_plasma_energy_over_polarisations_eV": 0.87, "polarisation_of_plasmon_and_onset": "in the direction in which the crystal conducts best", "lowest_plasmon_eV": 10.73, "interband_onset_eV": null, "reflectance_percent": {"450 nm": 32, "550 nm": 32, "633 nm": 34, "650 nm": 37}, "permittivity_at_633_nm": {"ε1": 5.6, "ε2": 4.8}, "dip_in_reflectance": {"wavelength_nm": 600, "reflectance_percent": 29}, "interband_ε2": {"0.5 eV": 17, "0.75 eV": 21, "1 eV": 10, "1.25 eV": 6.0, "1.5 eV": 5.2, "2 eV": 4.7, "3 eV": 6.8, "5 eV": 7.6}, "colour_CIELAB": {"L*": 63, "a*": 1, "b*": -1, "C*": 1}, "sunlight_absorbed_by_an_opaque_piece_percent": 61, "daylight_through_a_10_nm_film_percent": 53, "width_of_hyperbolic_range_eV": 0.91, "absorption_of_a_small_sphere_in_water_um2_per_um3": {"400 to 700 nm": 16, "700 to 1350 nm": 4.8}, "mean_interband_ε2_from_800_to_2500_nm": 12}, "ground_state": {"method": "r²SCAN+rVV10", "program": "dft", "energy_above_hull_meV_per_atom": 95, "magnetic_order": "none"}, "notes_on_the_results": {"notes": ["The free electrons' plasma energy is 2.68 eV (4.3 along b, 1.4 at 6° from c and 0.9 nearly perpendicular to the bc plane). The plasmon is given for light polarised in the direction in which the crystal conducts best. That polarisation's ε₁ first rises through zero at 2.06 eV, but with an ε₂ of 4.3 that is too damped to count as a plasmon. With such a loss a zero counts only if its width is under a fifth of its energy, and this one's width is 0.46 eV. The lowest zero that is sharp, or has little loss, is the plasmon at 10.73 eV.", "Up to 8 eV, the mean ε₂ of the transitions between bands has local peaks of 21 at 0.7 eV and 9.2 at 3.8 eV. For light polarised in the direction in which the crystal conducts best, the ε₂ of the transitions between bands is already over 1 at 0.3 eV, the lowest energy that is looked at, so no onset is given. A clear window, in which it stays under 1 just above the plasmon, is looked for only where the plasmon lies under 5 eV.", "At 633 nm, by axis, ε is −2.1 + 3.7i along b, 7.4 + 4.4i along c and 11 + 6.3i along a. Depending on the polarisation, the reflectance runs from 26 to 43%, a contrast of 17 points.", "Between 0.5 and 5 eV, a small sphere of it in water absorbs with its most prominent peak at 1.91 eV, where its cross-section for each volume is 22 μm² per μm³ and ε is −3.2 + 3.8i for the polarisation that absorbs most. By 5 eV that cross-section has risen further, to 49. The sphere's plasmon needs ε₁ near −3.5 and a small ε₂.", "From 0.96 eV to 1.87 eV the crystal is hyperbolic: ε₁ is negative for one polarisation and positive for another, and in both larger in size than ε₂. The loss matters least at 1.60 eV, where ε is −10 + 6.4i along b and 14 + 4.9i along a. Its lower end is set by the negative ε₁, and just beyond it ε is −35 + 35i along b. Its upper end is set by the negative ε₁, and just beyond it ε is −3.8 + 3.9i along b."]}, "run_times": {"this_property": ["r²SCAN+rVV10 single point with independent-particle optics (10 atoms, 210 k-points, 105-point k-mesh for the optics, 158 bands, k·p interpolation between the k-points): 40 s on 16 vCPUs (AMD EPYC)."]}}